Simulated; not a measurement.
{"formula": "Sr7Sn3O2", "space_group": "Cmmm", "property": "optical response and colour of a metal", "method": {"name": "r²SCAN", "program": "dft", "known_error": "In our tests on 21 metals, its reflectance near 633 nm missed the measured one by 4 percentage points in the median, but by 19 to 28 in copper, TiN and AuAl₂, and in an earlier test by 38 in VN."}, "notes": ["The spectrum is that of independent particles, without local fields or spin–orbit coupling. The free electrons' damping isn't calculated, but taken as 0.1 eV. The transitions between bands are smeared by 0.1 eV, and their lifetimes, which would smooth peaks and dips, are left out.", "A reflectance is a flat surface's at normal incidence, and the colour is that of its mirror reflection in daylight. They and ε are means over polarisations. The film is free-standing and has that mean ε, and the sunlight is AM1.5G. The sphere is far smaller than the wavelength, and a value for a range is a mean over photon energy. The dip is the lowest clear local minimum from 390 to 750 nm, and its place is only rough.", "The lowest plasmon is taken as the first energy at which ε₁ rises through zero with an ε₂ under 2, or under 5 if that zero is sharp. The strongest peak of energy loss can lie far higher. Over 8 eV ε₁ often grazes zero, so the plasmon can be many eV wide, and another zero could have counted. Its energy hasn't been tested against measurement."], "structure": {"cell": {"a": 5.206, "b": 25.895, "c": 5.052}, "sites": [["Sr", "2a", 0, 0, 0], ["Sr", "4i", 0, 0.2011, 0], ["Sr", "4i", 0, 0.3995, 0], ["Sr", "4j", 0, 0.0983, 0.5], ["Sn", "2c", 0.5, 0, 0.5], ["Sn", "4j", 0, 0.3074, 0.5], ["O", "4i", 0, 0.0994, 0]], "relaxed_in": "r²SCAN", "starting_structure": "a calculated one from the Alexandria database"}, "values": {"unscreened_plasma_energy_of_free_electrons_eV": 1.53, "least_unscreened_plasma_energy_over_polarisations_eV": 1.29, "polarisation_of_plasmon_and_onset": "along a", "lowest_plasmon_eV": 8.09, "interband_onset_eV": null, "reflectance_percent": {"450 nm": 33, "550 nm": 39, "633 nm": 36, "650 nm": 36}, "permittivity_at_633_nm": {"ε1": 5.4, "ε2": 9.6}, "dip_in_reflectance": {"wavelength_nm": 480, "reflectance_percent": 33}, "interband_ε2": {"0.5 eV": 23, "0.75 eV": 9.4, "1 eV": 6.4, "1.25 eV": 8.4, "1.5 eV": 11, "2 eV": 9.7, "3 eV": 8.8, "5 eV": 5.0}, "colour_CIELAB": {"L*": 67, "a*": -2, "b*": 5, "C*": 5}, "sunlight_absorbed_by_an_opaque_piece_percent": 63, "daylight_through_a_10_nm_film_percent": 43, "width_of_hyperbolic_range_eV": 0.02, "absorption_of_a_small_sphere_in_water_um2_per_um3": {"400 to 700 nm": 17, "700 to 1350 nm": 6.9}, "mean_interband_ε2_from_800_to_2500_nm": 10}, "ground_state": {"method": "r²SCAN", "program": "dft", "energy_above_hull_meV_per_atom": 99, "magnetic_order": "none"}, "notes_on_the_results": {"notes": ["The free electrons' plasma energy is 1.53 eV (1.8 along a, 1.4 along b and 1.3 along c). The plasmon is given for light polarised along a, where the crystal conducts best. That polarisation's ε₁ first rises through zero at 0.59 eV, but with an ε₂ of 7.7 that is too damped to count as a plasmon. The lowest zero that is sharp, or has little loss, is the plasmon at 8.09 eV.", "Up to 8 eV, the mean ε₂ of the transitions between bands has local peaks of 11 at 1.6 eV and 9.8 at 3.3 eV. For light polarised along a, the ε₂ of the transitions between bands is already over 1 at 0.3 eV, the lowest energy that is looked at, so no onset is given. A clear window, in which it stays under 1 just above the plasmon, is looked for only where the plasmon lies under 5 eV.", "At 633 nm, depending on the polarisation, it reflects 33% along a, 40% along b and 35% along c, a contrast of 7 points.", "The absorption of a small sphere of it in water has no strong, clear peak between 0.5 and 5 eV, but rises to 83 μm² per μm³ by 5 eV. The sphere's plasmon needs ε₁ near −3.5 and a small ε₂.", "From 3.57 eV to 4.29 eV, ε₁ is negative for one polarisation and positive for another, and that is the widest of several such stretches. But to count as hyperbolic it has to be larger in size than ε₂ in both, and no such range is 0.05 eV wide. Within that stretch it comes nearest at 4.12 eV, where ε is −0.64 + 5.9i along a, 0.59 + 6.1i along b and −0.63 + 8.0i along c."]}, "run_times": {"this_property": ["r²SCAN single point with independent-particle optics (12 atoms, 196 k-points, 128 empty bands): 73 min on 4 vCPUs (AMD EPYC)."]}}